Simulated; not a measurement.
{"formula": "AgHfSi2O7", "space_group": "C2", "property": "dielectric response", "method": {"name": "r²SCAN finite displacements for the vibrations and the Born charges, by forces and Berry phases, and HSE06 perturbation theory for the electronic permittivity, at 0 K, in its magnetic order", "program": "dft", "known_error": "In our tests of this method on magnetic insulators in which HSE06 gave a value, most of them with a U, the electronic permittivity was typically 5% from the measured one (12 crystals, whose mean errors reached 10%), and the static one typically 7% (15, many measured at room temperature, whose mean errors reached 21%), but no tested crystal had a moment on a 4d or 5d metal."}, "notes": ["Perturbation theory here doesn't take r²SCAN with spin, so the electronic permittivity is HSE06's, on the same structure.", "The indices and the reflectance, at normal incidence, hold well below the gap and above the vibrations, and the polarisability is by Clausius and Mossotti's relation. A single permittivity is a mean over directions, and the single index and the reflectance follow from the mean electronic permittivity. The principal indices are listed lowest first, and the birefringence is their spread.", "Tensors have x along a and y in the plane of a and b, and a Born tensor is that of the atom at its site's listed position, with a row for each direction of the field. An element's sites are numbered in the structure's order.", "The listed frequencies are harmonic, at Γ and transverse, with each degenerate set given once. Stability away from Γ wasn't calculated.", "The values leave out spin–orbit coupling.", "The remaining notes are on the crystal's structure and ground state.", "r²SCAN can choose the wrong magnetic order, or give one to a crystal that really has none."], "caution": "Some of these results are doubtful; see the notes after them.", "values": {"static_permittivity": null, "electronic_permittivity": 4.0, "ionic_permittivity": null, "refractive_index": 2.0, "principal_refractive_indices": [1.815, 2.085, 2.086], "birefringence": 0.27, "reflectance_below_the_gap": 0.111, "electronic_polarisability_Å3_per_formula_unit": 16.0, "static_permittivity_tensor": null, "electronic_permittivity_tensor": [[3.91, 0, 0.52], [0, 4.35, 0], [0.52, 0, 3.74]], "born_charges_e": [{"site": "Ag", "mean": 2.49, "tensor": [[2.68, 0, 0.25], [0, 2.74, 0], [0.56, 0, 2.03]]}, {"site": "Hf", "mean": 5.15, "tensor": [[5.93, 0, -0.46], [0, 5.67, 0], [0.36, 0, 3.84]]}, {"site": "Si", "mean": 3.89, "tensor": [[3.24, 0.36, 0.8], [-0.12, 3.84, 0.54], [0.2, -0.18, 4.59]]}, {"site": "O1", "mean": -1.97, "tensor": [[-2.87, 0, 0.36], [0, -1.41, 0], [0.36, 0, -1.62]]}, {"site": "O2", "mean": -2.3, "tensor": [[-1.81, -0.1, -0.85], [0.04, -2.38, 0], [-0.91, 0.01, -2.72]]}, {"site": "O3", "mean": -2.21, "tensor": [[-1.68, 0.42, -0.35], [0.64, -2.88, 0.98], [-0.33, 1.13, -2.08]]}, {"site": "O4", "mean": -2.21, "tensor": [[-2.63, 0.17, 0.33], [0.09, -2.09, 0.95], [0.4, 0.86, -1.91]]}], "infrared_active_frequencies_cm-1": [26, 113, 129, 145, 146, 179, 192, 209, 257, 261, 325, 342, 346, 367, 384, 433, 436, 479, 483, 505, 521, 557, 700, 846, 869, 875, 918, 961, 1010, 1080], "permittivity_that_each_adds": null, "other_optical_frequencies_cm-1": [], "highest_polar_longitudinal_frequency_cm-1": 1126}, "structure": {"cell": {"a": 6.818, "b": 8.541, "c": 4.752, "beta": 103.63}, "sites": [["Ag", "2a", 0, 0, 0], ["Hf", "2a", 0, 0.617, 0], ["Si", "4c", 0.204, 0.2898, 0.414], ["O", "2b", 0, 0.229, 0.5], ["O", "4c", 0.1215, 0.8006, 0.2857], ["O", "4c", 0.1699, 0.4562, 0.2519], ["O", "4c", 0.2444, 0.6532, 0.8011]], "relaxed_in": "r²SCAN", "starting_structure": "a calculated one from the Open Quantum Materials Database"}, "ground_state": {"method": "r²SCAN", "program": "dft", "energy_above_hull_meV_per_atom": 63, "magnetic_order": "antiferromagnetic"}, "notes_on_the_results": {"notes": ["The static permittivity is too unsure to count as a result. It rests on a polar vibration so soft, at 26 cm⁻¹, that a small error in the forces would change it by more than a fifth. As calculated, the static permittivity would be 10.2 along b, and from 10.0 to 73.5 in the plane of a and c, with a mean of 31.3. The polar vibrations' mean frequency, weighted by what each adds and taken over inverse squares, is only roughly 30 cm⁻¹.", "The lowest optical vibration's kinetic energy is 73% Ag and 13% O, and the highest one's 84% O and 16% Si.", "Where the gap without exact exchange is narrow or closed, as it is here, HSE06's electronic permittivity can be far off.", "For comparison, the crystal was relaxed again and calculated wholly in PBEsol, with a U of 5 eV on Ag. Its volume there is 0.3% larger. Its gap on the k-mesh is then 0.67 eV. That gives a mean electronic permittivity of 6.34 and no firm static one, with the lowest vibration at 17i cm⁻¹. That relaxation, and any run in PBEsol with phonons or Berry phases, count in this record's times, but not in its values.", "The remaining notes are on the crystal's structure and ground state.", "Without a U, the gap in r²SCAN of a compound with moments on an open d shell can be several times too narrow."]}, "run_times": {"this_property": ["r²SCAN finite-difference Γ-point phonons with their ground state, 2 runs (22 atoms, spin-polarised): 10 min (90 k-points) and 47 min (324 k-points) on 16 vCPUs (Intel Xeon).", "r²SCAN single point with Berry-phase polarisation, 34 runs (22 atoms, 240 k-points, spin-polarised): 40 s to 4.2 min each on 16 vCPUs (Intel Xeon), summing to 60 min.", "HSE06 single point (22 atoms, 36 k-points, spin-polarised): 1.9 min on 16 vCPUs (Intel Xeon).", "HSE06 DFPT permittivity and Born charges with their ground state (22 atoms, 36 k-points, further k-points of its own for the field's response, spin-polarised): 21 min on 32 vCPUs (Intel Xeon).", "PBEsol+U single point, 4 runs (22 atoms, spin-polarised): from 10 s (20 k-points, light settings) to 16 s (36 k-points) on 4 vCPUs (AMD EPYC), summing to 52 s.", "PBEsol+U single point, 2 runs (22 atoms, spin-polarised): 18 s (160 k-points) and 21 s (144 k-points) on 16 vCPUs (AMD EPYC).", "PBEsol+U search for the lowest filling of the orbitals, 2 runs (22 atoms, 12 k-points, spin-polarised, light settings): 7 to 9 s each on 4 vCPUs (AMD EPYC).", "PBEsol+U relaxation (22 atoms, 72 k-points, spin-polarised, 6 steps): 22 s on 16 vCPUs (AMD EPYC).", "PBEsol+U single point with band energies, 3 runs (22 atoms, 144 k-points, spin-polarised): from 30 s (bands at 65 k-points) to 60 s (bands at 172 k-points) on 16 vCPUs (AMD EPYC), summing to 2.0 min.", "PBEsol+U DFPT Γ-point phonons, permittivity and Born charges with their ground state (22 atoms, 90 k-points, further k-points of its own for the field's response, spin-polarised): 4.5 min on 16 vCPUs (Intel Xeon).", "PBEsol+U DFPT Γ-point phonons with their ground state (22 atoms, 324 k-points, spin-polarised): 13 min on 16 vCPUs (Intel Xeon).", "Together these used 48 vCPU-hours."]}}